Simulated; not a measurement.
{"formula": "PbNiIO6", "space_group": "P312", "property": "magnetic ground state among collinear orders", "method": {"name": "r²SCAN", "program": "dft", "known_error": "On insulators without a U in our tests, it told rightly whether a magnet has a net moment or is an antiferromagnet in 124 of 135, missed measured ordered moments by 0.4 μB on average, and gave an order to 9 of 22 that really have none. Its competing phases and elements may have used any of our builds. Put on one zero, their energies agreed within 0.13 meV per atom in nine of ten, but about one magnetic run in fifty ended in another state."}, "notes": ["The moments are spins alone, and a site's is that within a sphere whose radius is about 0.4 of its atom's shortest bond.", "The values with spin–orbit coupling rest on a further run, with no atom moved and the spins started along c. All the others leave it out."], "caution": "Some of these results are doubtful; see the notes after them.", "values": {"magnetic_order": "ferromagnetic", "kind_of_order_is_decided_in_this_method": true, "net_moment_μB_per_formula_unit": 1.0, "magnetisation_T": 0.095, "site_moments_μB": {"Ni": 0.89, "O": [0.07, 0.0, -0.03]}, "with_spin_orbit": {"sizes_of_spin_moments_μB": {"Ni": 0.89}, "net_spin_moment_μB_per_formula_unit": 1.0}, "without_it_on_the_same_k_points": {"sizes_of_spin_moments_μB": {"Ni": 0.89}, "net_spin_moment_μB_per_formula_unit": 1.0}, "list_of_orders_from_another_structure_or_filling": [{"order": "parallel spins", "energy_meV_per_magnetic_atom": 0}, {"order": "spins opposed in none of the Ni–Ni pairs at 5.05 Å and all at 5.43 Å", "energy_meV_per_magnetic_atom": 1.5}, {"order": "spins opposed in half of the Ni–Ni pairs at 5.05 Å and none at 5.43 Å", "energy_meV_per_magnetic_atom": 4.7}, {"order": "spins opposed in all of the Ni–Ni pairs at 5.05 Å and all at 5.43 Å", "energy_meV_per_magnetic_atom": 7.3}]}, "structure": {"cell": {"a": 5.096, "c": 5.434}, "sites": [["Pb", "1a", 0, 0, 0], ["Ni", "1d", "1/3", "2/3", 0.5], ["I", "1f", "2/3", "1/3", 0.5], ["O", "6l", 0.3814, 0.0087, 0.6968]], "relaxed_in": "r²SCAN", "starting_structure": "a calculated one from the Alexandria database"}, "ground_state": {"method": "r²SCAN", "program": "dft", "energy_above_hull_meV_per_atom": 0}, "notes_on_the_results": {"notes": ["By their coarse meshes of k-points, the list's energies can be several meV off.", "The runs in the list of orders had another structure, spin state or filling of the orbitals than the ground state, so their energies don't measure the coupling of its spins.", "This is the lowest state found from 18 collinear starts. The list's distances and energies, per Ni, are from rougher runs with fewer k-points, on one structure close to the final one. With the two compared states relaxed and with the full k-points, the best other state lies 1.6 meV per Ni higher. The list leaves out further states, from +7.6 up.", "Parallel spins gain 101 meV per Ni on leaving the crystal's symmetry, under which the electrons share a degenerate level's orbitals equally. That comes from filling some of those orbitals rather than others, together with the distortion, and mostly from the filling if the atoms hardly move.", "A distortion to a lower symmetry strains the crystal by up to 2.2% and shifts atoms by up to 0.08 Å, which is averaged out in the structure that is given. Before that averaging, Ni has 6 O (2 at 1.87, 2 at 1.92 and 2 at 2.07 Å).", "Without a U, the gap in r²SCAN of a compound with moments on an open d shell can be several times too narrow."]}}